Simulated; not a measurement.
{"formula": "CuMgSbSe3", "space_group": "P2_1/m", "property": "Mössbauer parameters", "of": {"nucleus": "121Sb"}, "method": {"name": "r²SCAN", "program": "dft", "known_error": "In our tests its isomer shifts missed 16 measured ones by 0.5 mm/s on average, and its quadrupole couplings missed 83 measured ones of various elements, three of them Sb's, by 10% in the median."}, "notes": ["The parameters are for atoms at rest. Velocities are for the γ ray of 37.13 keV. The coupling is eQVzz, for the ground level's tabulated quadrupole moment Q of −543 mb (Stone, IAEA, INDC(NDS)-0833, 2021).", "The isomer shift is against InSb, from the density at the nucleus by a straight line that is fitted to the measured shifts of 16 sites. In our tests that line put InSb itself at +0.47 mm/s, and not at zero. How well it ranks similar crystals hasn't been tested.", "Spin–orbit coupling is left out, which can move the gradients at and beside Sb. In our tests it moved some heavy elements' by next to nothing, and Bi's in Bi₂Se₃ by over half.", "The remaining notes are on the crystal's structure and ground state.", "r²SCAN puts Cu's and Ag's filled d levels too high, so such a compound's gap is typically 0.6 to 1.1 eV too narrow, and can close."], "values": {"sites": {"Sb": {"isomer_shift_mm_per_s": -6.73, "quadrupole_coupling_mm_per_s": 6.79, "Vzz_1e21_V_per_m2": -15.5, "asymmetry": 0.23, "Vzz_axis": "along c"}}}, "structure": {"cell": {"a": 7.998, "b": 4.097, "c": 8.753, "beta": 103.02}, "sites": [["Cu", "2e", 0.0854, 0.25, 0.0108], ["Mg", "2e", 0.6835, 0.25, 0.6738], ["Sb", "2e", 0.19, 0.25, 0.6814], ["Se", "2e", 0.0966, 0.25, 0.3677], ["Se", "2e", 0.5836, 0.25, 0.3609], ["Se", "2e", 0.7593, 0.25, 0.9737]], "relaxed_in": "r²SCAN", "starting_structure": "a calculated one from the Alexandria database"}, "ground_state": {"method": "r²SCAN", "program": "dft", "energy_above_hull_meV_per_atom": 105, "magnetic_order": "none"}, "notes_on_the_results": {"notes": ["By Löwdin's projections, Sb's valence shell holds 1.92 s and 2.46 p electrons, of which the p orbital along the axis of Vzz holds 0.90 electrons, and the two across it 0.78 each on average. These counts move charge from anions to cations, so they compare only between sites with like neighbours, and to about 0.03 electron. In our tests an imbalance of under 0.2 electron followed the gradient poorly. In a few test crystals an s electron was worth about −19 mm/s of shift, and a p electron +1."]}, "run_times": {"this_property": ["r²SCAN single point with electric field gradients, 2 runs (12 atoms): 16 s (336 k-points) and 31 s (660 k-points) on 16 vCPUs (AMD EPYC).", "r²SCAN single point (12 atoms, 336 k-points): 22 s on 16 vCPUs (AMD EPYC).", "Together these used 18 vCPU-minutes."]}}